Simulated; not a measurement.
{"material": "amorphous SiO₂/largely crystalline HfO₂ with an oxide layer of 75% Mg and 25% Ta", "family": "dipole layers between amorphous silica and largely crystalline hafnia", "design": {"dopant": "Mg", "codopant": "Ta", "share": 25}, "added_cations_1e14_per_cm2": {"Mg": 5.44, "Ta": 1.81}, "method": "Learned potentials made this structure. NEP89 quenched the two films, and PET-MAD relaxed them, and then, with every mass set to 25 u, melted the middle of the stack at 5000 K, held it at 3200 K for 4.5 ps, cooled it to 1400 K in 9 ps and then to 100 K, and relaxed it. r²SCAN at 500 eV (PAW, Γ point, dipole correction) then relaxed it for up to 12 steps, towards 0.12 eV/Å. Atoms tagged 0 stayed where the potentials put them, and those tagged 2 moved as one body. The undoped stacks' and crystalline oxides' values were calculated beforehand in the DFT code, with the same PAW files. A threshold shift is the vacuum step of a blank, which is the same stack with a layer of HfO₂, less this stack's.", "check_against_measurements": "This method missed its check: for six elements, differences between mean shifts were 0.32 V off, where 0.25 was allowed and predicting no change gives 0.44. That supports a large change's direction, and not its size. The other quantities are unchecked.", "limits": "There is no silicon channel, gate metal or fixed charge, and the layer was put at the interface by hand. The potentials have no explicit long-range electrostatics. PET-MAD's energies favour large dipoles more than r²SCAN's do, so it probably exaggerates differences between layers. The slab's free faces can set its gap. The melt's height is fixed by an assumed volume for each oxide, which the added thickness mostly repeats.", "note": "This is one small glass. Its step scatters from glass to glass by 0.6 to 1.2 V, depending on the layer, so only the mean of many is a prediction. A state's shares are as the DFT code divides it among the atoms, and another division would give other shares.", "zero_of_the_shifts": "The blank only adds HfO₂ to HfO₂, which should shift nothing, yet its vacuum step lies 0.26 ± 0.05 V from that of the stack with no layer, for an unknown cause. So the zero of these shifts is unsure by about that much, and those from the blank were mostly more negative than the measured ones.", "threshold_shift_of_all_cells_V": {"mean": -0.267, "standard_error": 0.081, "cells": 128, "mean_from_the_stack_with_no_layer": -0.003}, "r2SCAN": {"vacuum_step_hafnia_less_silica_eV": -1.437, "slab_gap_eV": 3.979, "highest_filled_state_shares": {"Si": 0.04, "O": 0.95, "Hf": 0.0, "Mg": 0.02, "Ta": 0.0}, "lowest_empty_state_shares": {"Si": 0.02, "O": 0.41, "Hf": 0.15, "Mg": 0.04, "Ta": 0.38}, "threshold_shift_V": 0.189, "largest_force_left_eV_per_angstrom": 0.103, "dopants": {"Mg": {"effective_coordination_number": 3.97, "oxygen_bond_angstrom": 1.986, "share_of_its_oxygens_on_Si": 0.79, "share_of_its_oxygens_on_Hf": 0.53}, "Ta": {"effective_coordination_number": 5.18, "oxygen_bond_angstrom": 1.956, "share_of_its_oxygens_on_Si": 0.27, "share_of_its_oxygens_on_Hf": 0.73}}, "Si_O_Si_bridges": 39, "oxygens_on_one_Si": 18, "O_O_bonds": 0}, "structure_from_the_learned_potentials": {"cell_angstrom": [10.5, 10.5, 28.0], "elements": "Si O O O O O O Si O Si O O Si O Si Si O O O O O O O Si O Si Si Si O Si O O Si O Si O O O Si Si O O O O O O Si Si O O O O O O Si Si O O O O O Si Si O O O O Si O Si O Si Hf O O Hf O O Hf Hf Hf O O Hf O O Hf O O O O O O Hf Hf O O Hf O O O O O O O O Hf O O Hf O O Hf Hf O O Hf O O O O O O Hf O Hf O O O Hf O O O Hf Hf Hf Hf O O O O O Hf Hf O Mg O O Mg O Mg O O O Mg O Ta Ta Mg Mg O O O", "tags": "1110101010101110100110010101011000111110100101100001110011010011010000012111122211122211212122121112111211122212212212112221211112122121212122221111111111111111111", "positions_angstrom": [[8.263, 5.954, 13.091], [4.074, 6.936, 15.518], [4.001, 5.975, 12.892], [4.388, 4.452, 5.988], [2.373, 7.423, 11.489], [7.135, 4.186, 5.921], [1.49, 2.14, 11.599], [8.097, 5.47, 6.297], [7.993, 1.716, 11.949], [2.338, 1.19, 5.733], [6.533, 1.07, 9.741], [5.652, 2.505, 7.366], [5.508, 7.17, 9.555], [6.94, 6.37, 9.834], [9.444, 4.166, 16.075], [0.326, 8.301, 8.358], [7.089, 0.404, 14.429], [5.387, 7.601, 7.966], [7.51, 8.94, 6.9], [5.954, 0.153, 12.115], [3.859, 1.874, 12.297], [2.685, 3.723, 7.701], [7.8, 0.941, 7.49], [1.247, 3.563, 10.841], [9.202, 10.196, 5.344], [7.177, 0.52, 11.123], [0.176, 9.542, 5.676], [3.285, 6.077, 11.375], [9.549, 5.746, 5.596], [2.805, 1.252, 11.224], [0.128, 8.747, 11.621], [5.148, 8.707, 5.704], [6.307, 1.23, 8.138], [0.181, 9.492, 7.29], [1.652, 8.781, 10.974], [7.716, 3.725, 9.789], [9.527, 8.096, 9.394], [4.288, 6.151, 10.118], [7.359, 5.019, 9.009], [5.132, 10.328, 5.961], [10.468, 4.19, 11.562], [1.743, 5.409, 5.761], [5.978, 4.854, 8.202], [2.398, 4.699, 11.202], [0.517, 6.892, 7.568], [3.168, 1.651, 9.648], [3.354, 5.893, 14.45], [0.481, 6.482, 5.994], [0.49, 7.967, 5.208], [2.345, 2.781, 5.275], [3.814, 0.568, 5.415], [5.518, 8.338, 10.624], [1.549, 8.69, 9.352], [8.066, 4.352, 12.762], [2.765, 4.144, 6.13], [6.256, 7.944, 6.636], [8.335, 7.243, 11.898], [6.866, 6.32, 13.877], [8.501, 5.274, 7.872], [5.772, 8.673, 13.79], [6.557, 0.323, 5.298], [7.849, 10.387, 6.229], [5.799, 10.247, 13.674], [2.443, 10.16, 11.365], [1.267, 0.123, 5.103], [1.032, 3.053, 9.312], [5.297, 0.058, 7.586], [2.272, 2.344, 8.446], [1.971, 1.234, 7.316], [5.749, 4.013, 6.812], [7.004, 6.656, 6.017], [9.157, 8.418, 10.959], [10.132, 2.308, 22.462], [9.78, 2.903, 17.05], [4.963, 7.788, 18.417], [0.682, 5.828, 18.759], [8.634, 9.461, 18.047], [3.734, 4.056, 22.888], [2.292, 7.555, 21.366], [4.883, 5.805, 22.454], [7.707, 2.384, 13.91], [9.274, 1.338, 14.766], [2.032, 4.088, 19.099], [10.13, 5.807, 22.47], [6.132, 5.806, 20.869], [6.174, 0.554, 22.836], [0.332, 2.617, 18.874], [1.736, 2.285, 17.273], [8.983, 7.558, 22.897], [9.879, 0.919, 19.283], [8.986, 0.564, 22.896], [5.018, 0.176, 18.303], [8.984, 4.056, 22.892], [4.881, 9.302, 22.46], [3.219, 3.816, 17.343], [0.882, 9.3, 20.885], [7.292, 1.369, 16.996], [6.282, 2.099, 18.606], [6.939, 4.019, 19.004], [0.925, 4.058, 22.834], [2.86, 9.135, 17.065], [1.944, 5.926, 17.079], [9.946, 4.338, 19.167], [3.41, 9.304, 21.072], [3.742, 4.391, 15.096], [7.398, 7.424, 19.149], [0.521, 1.833, 15.618], [8.662, 2.308, 21.072], [0.926, 0.557, 22.835], [7.548, 7.557, 21.363], [6.857, 8.881, 16.614], [3.734, 7.555, 22.887], [10.133, 9.306, 22.472], [3.268, 0.597, 17.604], [8.661, 9.309, 21.085], [3.406, 5.805, 21.071], [8.541, 7.463, 17.246], [0.889, 2.306, 20.879], [3.927, 2.041, 16.183], [7.243, 0.554, 19.405], [0.88, 5.81, 20.883], [3.413, 2.304, 21.078], [6.175, 4.062, 22.835], [0.132, 9.782, 18.712], [3.735, 0.553, 22.891], [6.496, 9.335, 18.661], [9.341, 8.335, 15.687], [2.011, 0.42, 19.137], [7.994, 3.88, 15.414], [7.548, 0.558, 21.368], [2.293, 7.34, 19.186], [8.66, 5.808, 21.082], [6.174, 7.552, 22.831], [6.108, 5.83, 18.684], [7.545, 4.058, 21.363], [8.388, 10.432, 16.166], [4.881, 2.305, 22.467], [10.226, 7.6, 18.479], [6.135, 2.312, 20.884], [4.343, 2.677, 18.477], [0.924, 7.557, 22.844], [6.135, 9.301, 20.878], [2.296, 4.055, 21.362], [2.298, 0.554, 21.364], [9.698, 5.668, 16.698], [0.202, 6.92, 15.231], [4.475, 0.379, 14.352], [6.835, 6.154, 16.763], [0.536, 4.853, 13.338], [0.105, 0.126, 16.747], [6.26, 7.669, 12.233], [4.333, 5.428, 17.885], [0.095, 3.805, 14.948], [2.05, 1.969, 14.362], [5.992, 7.614, 15.371], [9.659, 6.132, 13.82], [3.946, 2.2, 14.238], [3.306, 7.348, 17.578], [6.287, 4.792, 15.143], [8.755, 3.39, 11.212], [8.182, 9.726, 11.01], [1.771, 6.115, 14.274], [5.804, 2.995, 14.178]]}, "structure_after_r2SCAN": {"cell_angstrom": [10.5, 10.5, 28.0], "elements": "Si O O O O O O Si O Si O O Si O Si Si O O O O O O O Si O Si Si Si O Si O O Si O Si O O O Si Si O O O O O O Si Si O O O O O O Si Si O O O O O Si Si O O O O Si O Si O Si Hf O O Hf O O Hf Hf Hf O O Hf O O Hf O O O O O O Hf Hf O O Hf O O O O O O O O Hf O O Hf O O Hf Hf O O Hf O O O O O O Hf O Hf O O O Hf O O O Hf Hf Hf Hf O O O O O Hf Hf O Mg O O Mg O Mg O O O Mg O Ta Ta Mg Mg O O O", "tags": "1110101010101110100110010101011000111110100101100001110011010011010000012111122211122211212122121112111211122212212212112221211112122121212122221111111111111111111", "positions_angstrom": [[8.448, 6.083, 12.976], [4.35, 7.162, 15.349], [4.256, 6.184, 12.744], [4.388, 4.452, 5.988], [2.394, 7.436, 11.435], [7.135, 4.186, 5.921], [1.633, 2.147, 11.594], [8.097, 5.47, 6.297], [8.171, 1.83, 11.851], [2.338, 1.19, 5.733], [6.569, 1.144, 9.722], [5.652, 2.505, 7.366], [5.519, 7.183, 9.538], [6.939, 6.37, 9.84], [9.716, 4.394, 15.91], [0.326, 8.301, 8.358], [7.375, 0.538, 14.278], [5.387, 7.601, 7.966], [7.51, 8.94, 6.9], [6.118, 0.252, 12.049], [4.054, 1.886, 12.167], [2.685, 3.723, 7.701], [7.8, 0.941, 7.49], [1.384, 3.571, 10.856], [9.202, 10.196, 5.344], [7.319, 0.644, 11.063], [0.176, 9.542, 5.676], [3.377, 6.146, 11.312], [9.549, 5.746, 5.596], [2.936, 1.258, 11.174], [0.205, 8.839, 11.573], [5.148, 8.707, 5.704], [6.307, 1.23, 8.138], [0.181, 9.492, 7.29], [1.721, 8.821, 10.92], [7.721, 3.732, 9.774], [9.55, 8.11, 9.376], [4.272, 6.164, 9.988], [7.354, 5.027, 9.005], [5.132, 10.328, 5.961], [10.607, 4.244, 11.516], [1.743, 5.409, 5.761], [5.978, 4.854, 8.202], [2.527, 4.721, 11.304], [0.517, 6.892, 7.568], [3.23, 1.666, 9.595], [3.629, 6.101, 14.318], [0.481, 6.482, 5.994], [0.49, 7.967, 5.208], [2.345, 2.781, 5.275], [3.814, 0.568, 5.415], [5.506, 8.325, 10.631], [1.582, 8.704, 9.308], [8.256, 4.484, 12.644], [2.765, 4.144, 6.13], [6.256, 7.944, 6.636], [8.408, 7.355, 11.812], [7.058, 6.417, 13.788], [8.501, 5.274, 7.872], [6.024, 8.789, 13.723], [6.557, 0.323, 5.298], [7.849, 10.387, 6.229], [6.055, 10.356, 13.602], [2.553, 10.17, 11.321], [1.267, 0.123, 5.103], [1.071, 3.059, 9.342], [5.297, 0.058, 7.586], [2.272, 2.344, 8.446], [1.971, 1.234, 7.316], [5.749, 4.013, 6.812], [7.004, 6.656, 6.017], [9.227, 8.52, 10.919], [10.517, 2.568, 22.234], [10.087, 3.136, 16.885], [5.305, 8.027, 18.212], [1.027, 6.067, 18.558], [8.978, 9.704, 17.847], [4.12, 4.317, 22.661], [2.677, 7.816, 21.139], [5.268, 6.065, 22.227], [7.975, 2.547, 13.797], [9.584, 1.539, 14.571], [2.386, 4.331, 18.898], [10.516, 6.068, 22.243], [6.517, 6.066, 20.642], [6.559, 0.815, 22.608], [0.683, 2.855, 18.678], [2.063, 2.522, 17.082], [9.368, 7.819, 22.67], [10.242, 1.153, 19.109], [9.371, 0.824, 22.669], [5.357, 0.445, 18.095], [9.369, 4.316, 22.664], [5.266, 9.563, 22.233], [3.552, 4.048, 17.147], [1.267, 9.561, 20.658], [7.629, 1.602, 16.749], [6.664, 2.358, 18.374], [7.326, 4.278, 18.786], [1.31, 4.319, 22.607], [3.219, 9.349, 16.823], [2.286, 6.136, 16.897], [10.306, 4.578, 18.989], [3.795, 9.564, 20.845], [4.089, 4.628, 14.949], [7.742, 7.677, 18.941], [0.814, 2.082, 15.451], [9.047, 2.569, 20.845], [1.311, 0.818, 22.608], [7.933, 7.818, 21.136], [7.198, 9.095, 16.434], [4.119, 7.816, 22.66], [10.518, 9.567, 22.245], [3.606, 0.781, 17.362], [9.046, 9.57, 20.858], [3.791, 6.066, 20.844], [8.879, 7.695, 17.07], [1.274, 2.567, 20.652], [4.251, 2.249, 16.014], [7.604, 0.811, 19.179], [1.265, 6.07, 20.656], [3.798, 2.565, 20.851], [6.56, 4.322, 22.608], [0.469, 10.02, 18.518], [4.12, 0.814, 22.664], [6.834, 9.596, 18.452], [9.657, 8.573, 15.487], [2.379, 0.655, 18.917], [8.253, 4.087, 15.282], [7.934, 0.819, 21.141], [2.629, 7.603, 18.977], [9.045, 6.069, 20.855], [6.559, 7.812, 22.604], [6.441, 6.072, 18.486], [7.93, 4.319, 21.136], [8.733, 10.624, 15.953], [5.266, 2.566, 22.24], [10.557, 7.836, 18.298], [6.52, 2.572, 20.657], [4.764, 3.01, 18.251], [1.31, 7.818, 22.617], [6.52, 9.562, 20.651], [2.682, 4.316, 21.135], [2.683, 0.815, 21.137], [10.006, 5.898, 16.514], [0.462, 7.163, 14.98], [4.736, 0.503, 14.293], [7.181, 6.378, 16.596], [0.801, 5.058, 13.17], [0.444, 0.356, 16.556], [6.23, 7.605, 12.228], [4.676, 5.682, 17.666], [0.346, 4.032, 14.77], [2.346, 2.267, 14.223], [6.31, 7.759, 15.291], [9.876, 6.305, 13.639], [4.242, 2.322, 14.078], [3.65, 7.565, 17.377], [6.499, 4.923, 15.018], [8.908, 3.492, 11.091], [8.319, 9.862, 10.902], [2.046, 6.299, 14.124], [6.059, 3.132, 14.017]]}, "run_times": ["melt and quench of 2 cells with the learned potential PET-MAD, 64 runs (163 atoms): 2,509 to 5,820 s each on 4 vCPUs (AMD EPYC, Intel Xeon).", "r²SCAN relaxation, 128 runs (163 atoms): 96 to 949 s each on 16 vCPUs (AMD EPYC, Intel Xeon).", "HSE06 single point, 4 runs (163 atoms): 372 to 1,101 s each on 16 vCPUs (AMD EPYC, Intel Xeon)."]}